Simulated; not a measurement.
{"formula": "Y5Si2Bi", "space_group": "I4/mcm", "property": "magnetic ordering temperature, exchange couplings and magnons", "method": {"name": "r²SCAN linear response, with a classical Monte Carlo", "program": "The DFT code and UppASD 6.0.2"}, "notes": ["The spins are turned slightly, with all the electrons free to relax, and the energy is mapped on E = −Σ J e·e over pairs of unit vectors, so a positive J favours parallel spins.", "The Curie–Weiss temperature is much rougher than an ordering temperature, and can have the wrong sign where couplings compete.", "A coupling's neighbours are the number of such pairs that an atom of its first site has, on average.", "An element's sites are numbered as they come in the structure.", "The values leave out spin–orbit coupling."], "caution": "Some of these results are doubtful; see the notes after them.", "values": {"curie_temperature_K": 154, "mean_field_temperature_K": 201, "curie_weiss_temperature_K": 195, "model_keeps_the_order": true, "magnon_bandwidth_meV": 409, "mean_spins_with_what_they_induce_μB": {"Y1": 0.5, "Y2": 0.33}, "chief_couplings": [{"pair": "Y2–Y2", "distance_Å": 3.47, "neighbours": 1, "J_meV": 1.6}, {"pair": "Y2–Y2", "distance_Å": 3.7, "neighbours": 1, "J_meV": 8.2}, {"pair": "Y2–Y2", "distance_Å": 3.79, "neighbours": 1, "J_meV": 0.46}, {"pair": "Y2–Y2", "distance_Å": 3.92, "neighbours": 2, "J_meV": 1.1}, {"pair": "Y2–Y2", "distance_Å": 4.19, "neighbours": 4, "J_meV": 1.5}, {"pair": "Y2–Y2", "distance_Å": 6.2, "neighbours": 2, "J_meV": 2.4}, {"pair": "Y1–Y2", "distance_Å": 3.52, "neighbours": 8, "J_meV": 6.3}, {"pair": "Y1–Y2", "distance_Å": 5.77, "neighbours": 8, "J_meV": 1.4}, {"pair": "Y1–Y1", "distance_Å": 5.55, "neighbours": 4, "J_meV": 3.1}]}, "structure": {"cell": {"a": 7.852, "c": 13.687}, "sites": [["Y", "4c", 0, 0, 0], ["Y", "16l", 0.1562, 0.6562, 0.1383], ["Si", "8h", 0.3522, 0.8522, 0], ["Bi", "4a", 0, 0, 0.25]], "relaxed_in": "r²SCAN", "starting_structure": "a calculated one from the Alexandria database"}, "ground_state": {"method": "r²SCAN", "program": "dft", "energy_above_hull_meV_per_atom": 27, "magnetic_order": "ferromagnetic"}, "notes_on_the_results": {"notes": ["No d or f shell in it has a moment of over 0.25 μB, so the model takes the atoms with the largest moments for its spins. Such moments needn't act as rigid spins, so its temperatures may be far off.", "In this calculation it is a metal.", "All of one atom's couplings add up to: Y1 +87.9, Y2 +33.5 meV. The model fades them out between 12 and 24 Å, and each sum is of the faded ones, though the chief couplings are given whole. Couplings that aren't listed change these sums markedly.", "In the model this order is stable against every small turn, so no spiral, canting or other order lies lower.", "Moments this small change their size as they turn, which the model leaves out, so the temperatures may be wrong by a factor of two or more. Couplings that oppose this order cancel 37% of those that favour it. The Monte Carlo's figure is sensitive to errors in that share.", "The magnons are from linear spin-wave theory without anisotropy, and the stiffness D of ħω = Dq² is 875 meV Å², the geometric mean of three principal values that run from 650 to 1000. That is an exchange stiffness A of 3.1 pJ/m. But the long waves depend too much on distant couplings for that to be given as a value. The higher magnons would be broadened by the electrons' spin flips. The model holds these small moments at a fixed size, so its magnons may be far off.", "The response is on a k-mesh of 245 points, with a smearing of 0.1 eV.", "A metal's distant couplings converge slowly. In our test on 142 metals of up to 16 atoms, by the force theorem, a k-mesh 1.5 times as fine, with the couplings faded out by 36 Å, changed the mean-field temperature by a median 1%. It changed those stiffnesses and magnon speeds that we would give as values by a median 3%, and one in ten by over 14%, and it reversed the order's stability against small turns in 9 of the metals.", "The remaining notes are on the crystal's structure and ground state.", "DFT often gives a metal weak moments that the real one lacks, so this one's may not be real."]}, "run_times": {"this_property": ["r²SCAN single point (16 atoms, 32 k-points, spin-polarised, light settings): 21 s on 4 vCPUs (AMD EPYC).", "r²SCAN single point with exchange couplings (16 atoms, 245 k-points, spin-polarised): 51 min on 16 vCPUs (Intel Xeon).", "UppASD, classical Heisenberg Monte Carlo temperature scan with the model's ground state and spin waves (10 spins and 6,974 couplings per cell, supercells of some thousands of spins): 5.5 min on 4 vCPUs (AMD EPYC).", "Together these used 14 vCPU-hours."]}}